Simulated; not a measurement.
{"formula": "Hf2Ta4Ge3C3", "space_group": "C2/c", "property": "orbital make-up of the electronic states", "method": {"name": "r²SCAN, with Löwdin's projections of the states", "program": "our DFT code", "known_error": "In our tests on 61 crystals, our DFT code and VASP agreed within 0.05 eV on a centre and 1 point on a share nine times in ten, but another choice of orbitals often changes a share by 10 to 60% of itself, and typically moves a centre by 0.1 eV, or by 0.3 for an early metal's d and 0.7 for a metal's p."}, "notes": ["Our DFT code projects the states on free atoms' orbitals, made orthogonal by Löwdin's method, and our own script averages over energy, so counts and shares are approximate.", "A shell's centre is the mean energy of the middle 80% of its filled states, over all its element's atoms, and its marks are the means around their 10% and 90% points. Its count includes its share of the bonds, so a formally empty shell has one too.", "Energies are from the Fermi level, and states are counted down to −17 eV. A shell may have gaps between its marks, so its centre is a mean and needn't be a level. Weight in a distant band can pull a mark far out, and the centre too.", "Densities of states are of both spins, and are converged to about 5%, except beside narrow peaks and in dips. Those at the Fermi level are averaged over about 0.1 eV, so beside a steep edge they take in its tail.", "The rest of the states lies in shells that aren't named, such as most elements' outer s, or in no orbital, as between the atoms. Most metals' empty p shells aren't projected on, so their neighbours' counts and shares take in part of that weight.", "These states are calculated without spin–orbit coupling, which would split Hf 5d and Ta 5d."], "structure": {"cell": {"a": 9.693, "b": 5.596, "c": 13.331, "beta": 104.05}, "sites": [["Hf", "8f", 0.0485, 0.0818, 0.8998], ["Ta", "8f", 0.1132, 0.414, 0.0897], ["Ta", "8f", 0.2216, 0.4181, 0.4103], ["Ge", "4e", 0, 0.5594, 0.25], ["Ge", "8f", 0.1786, 0.0945, 0.2506], ["C", "4c", 0.25, 0.25, 0], ["C", "8f", 0.0835, 0.2503, 0.5]], "relaxed_in": "r²SCAN", "starting_structure": "a calculated one from the Open Quantum Materials Database"}, "values": {"filled_shells": {"Hf 5d": {"electrons_per_atom": 3.1, "centre_eV": null, "lower_mark_eV": null, "upper_mark_eV": -0.7}, "Ta 5d": {"electrons_per_atom": 3.9, "centre_eV": -3.69, "lower_mark_eV": null, "upper_mark_eV": -0.6}, "Ge 4s": {"electrons_per_atom": 1.4, "centre_eV": -9.22, "lower_mark_eV": -11.1, "upper_mark_eV": -5.1}, "Ge 4p": {"electrons_per_atom": 2.8, "centre_eV": -3.57, "lower_mark_eV": -7.4, "upper_mark_eV": -1.2}, "C 2p": {"electrons_per_atom": 3.3, "centre_eV": -4.84, "lower_mark_eV": -6.6, "upper_mark_eV": -3.2}}, "states_at_the_fermi_level_per_eV_per_atom": 0.45, "mean_states_per_eV_per_atom_in_ranges_from_the_fermi_level": {"−1.5 to 0 eV": 0.33, "−0.3 to 0 eV": 0.42, "0 to 0.3 eV": 0.44, "0 to 1.5 eV": 0.43}, "shares_at_the_fermi_level_percent": {"Ta 5d": 53, "Hf 5d": 22, "Ge 4p": 16, "C 2p": 4, "Ge 4s": 1, "the rest": 3}, "states_at_the_fermi_level_per_eV_per_atom_of_its_element": {"Hf 5d": 0.6, "Ta 5d": 0.72, "Ge 4s": 0.026, "Ge 4p": 0.3, "C 2p": 0.076}}, "ground_state": {"method": "r²SCAN", "program": "our DFT code", "energy_above_hull_meV_per_atom": 30, "magnetic_order": "none"}, "notes_on_the_results": {"notes": ["Part of Hf 5d lies far down, among the s bands, which pull its lower mark down to −9.7 eV, and can pull its centre too, which comes out at −3.74 eV, so neither is given as a value.", "Part of Ta 5d lies far down, among the s bands, which pull its lower mark down to −8.9 eV, so that isn't given as a value.", "Within 1.5 eV of the Fermi level the density of states, per eV and atom and averaged over about 0.1 eV, is highest (0.51) at +0.95 eV. Within 1.5 eV of the Fermi level it is lowest (0.24) at −1.15 eV."]}, "run_times": {"this_property": ["Our DFT code, r²SCAN single point with density of states (24 atoms, 8×8×8 k-mesh, 14×14×14 k-mesh for the density of states): 7.7 min on 16 vCPUs (Intel Xeon)."]}}